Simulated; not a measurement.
{"material": "P6₃/mmc RhTe(10-10) on Fm-3m PrH₂(110)", "family": "joints between two conductors", "design": {"substrate": "PrH2", "film": "RhTe", "fit": 1}, "method": "One abrupt interface between two stoichiometric slabs in vacuum, at 0 K, with the film strained to the substrate. Indices are on the axes of each space group's standard setting. Each crystal was relaxed beforehand in r²SCAN+rVV10 in VASP. The learned potential PET-MAD ranked its faces and endings, and with D3 chose the arrangement, and but for magnetic metals and some other magnets set the film's thinning and inner displacements and each slab's far face, which DFT holds as they are. r²SCAN+rVV10 in our DFT code (PAW, 480 eV, dipole correction) relaxed up to 6 Å on each side of the interface, and the same atoms of each slab alone, for up to three pairs of endings. The values are those of the pair with the highest work of separation less the cost of its two cuts, which is the potential's less what the bare slabs gain in DFT.", "check_against_measurements": {"summary": "The works were compared with published values for 30 pairs. The 6 pairs of solid elements, whose values rest on estimated surface energies, were 0.27 J/m² off (root mean square), but the 24 of a metal on a carbide, nitride or boride, mostly measured as liquid drops and then raised by 28% (the median by which the solid metals' calculated surface energies exceed their liquids' measured surface tensions), were 1.3 J/m² too high on average, and their differences hardly beat predicting none (1.15 against 1.26 J/m²). The work functions of 41 faces, nearly all of elements, were 0.31 eV off, and 0.11 eV too low on average. Works between other compounds, and the distance, are unchecked. About a fifth of the library was added after this comparison: most of its magnets, ordered alloys and semimetals, every crystal of over 24 atoms, and those with Pr, Nd or a noble gas.", "properties": {"work of separation": {"bar": "missed, with an error in a change of 1.18 J/m², against a bar of 0.45 and 1.44 for predicting no change", "least_change_taken_as_resolved": "1.45 J/m²"}, "contact potential": {"bar": "missed, with an error in a change of 0.41 eV, against a bar of 0.30 and 0.82 for predicting no change", "least_change_taken_as_resolved": "0.45 eV"}}}, "warnings": ["The 4f electrons of Pr are held in the core, as for a trivalent atom, by pslibrary's PAW files with an added f projector that was set by agreement with VASP.", "Nothing tests how far the two crystals would react in time, or whether this interface could be grown. Other faces, endings or oxygen contents can give very different values."], "substrate": {"formula": "PrH2", "space_group": "Fm-3m", "lattice_lengths_A": [5.542, 5.542, 5.542], "face": "(110)", "cells_in_the_ending": 1, "outer_planes_before_relaxing": "PrH₂, PrH₂ at 2.0 Å", "on_the_relaxed_bare_face": "each element's outermost atom lies at a depth of 0.0 Å for H and 0.2 Å for Pr", "bare_work_function_eV": 1.83}, "film": {"formula": "RhTe", "space_group": "P6_3/mmc", "lattice_lengths_A": [4.006, 4.006, 5.693], "face": "(10-10)", "cells_in_the_ending": 1, "outer_planes_before_relaxing": "Te, Rh₂ at 1.2 Å, Te at 2.3 Å", "on_the_relaxed_bare_face": "each element's outermost atom lies at a depth of 0.0 Å for Te and 1.2 Å for Rh", "note": "The lattice lengths are the unstrained crystal's, and the bare levels the strained film's.", "bare_work_function_eV": 4.79}, "fit": "1 cell of RhTe(10-10) on 1 of PrH₂(110), with [1-210] along [1-10], in 21.7 Å² and 34 atoms; the film is strained by −2.2% and −2.7% in the plane and +2.9% along its normal", "values": {"work_of_separation_J_per_m2": 2.1, "shortest_distance_across_A": 3.09, "contact_potential_eV": 2.95}, "standard_errors": {}, "definitions": {"work_of_separation_J_per_m2": "The energy to part the interface into two relaxed slabs, with the film still strained.", "shortest_distance_across_A": "The shortest distance between an atom of the substrate and one of the film.", "contact_potential_eV": "The film's work function less the substrate's, on the bare faces that join."}, "search": ["the learned potential PET-MAD, with D3's dispersion, relaxed 32 placings, and has a work of separation of 2.38 J/m² for this one", "PrH₂ ends, before relaxing and in one cell of its face, in PrH₂, PrH₂ at 2.0 Å", "RhTe ends, before relaxing and in one cell of its face, in Te, Rh₂ at 1.2 Å, Te at 2.3 Å", "the potential has no spin, and was given La in place of Pr"], "other_endings": [], "bonding": "shortest distance across 3.09 Å (Te–Pr, the film's atom first); contacts within 1.17 times their covalent radii and 0.7 Å of both atoms' shortest: Te–Pr 13.8 per nm² at 3.09–3.78 Å, Rh–Pr 18.4 per nm² at 3.55–3.56 Å", "structure": {"cell_A": [[3.918, 0.0, 0.0], [0.0, 5.542, 0.0], [0.0, 0.0, 38.4]], "symbols": "Pr H H Pr H H Pr H H Pr H H Pr H H Pr H H Te Rh Rh Te Te Rh Rh Te Te Rh Rh Te Te Rh Rh Te", "substrate_atoms": 18, "positions_from_the_learned_potential_A": [[1.96, 2.78, 7.13], [3.91, 4.1, 6.89], [3.92, 1.44, 6.89], [3.91, 0.0, 8.92], [1.95, 1.39, 8.95], [1.95, 4.15, 8.95], [1.96, 2.77, 10.97], [3.91, 4.19, 10.96], [3.91, 1.35, 10.96], [3.92, 0.0, 12.94], [1.95, 1.41, 13.0], [1.96, 4.13, 13.0], [1.95, 2.77, 15.07], [3.91, 4.18, 14.96], [3.91, 1.36, 14.96], [3.91, 5.54, 17.14], [1.95, 1.07, 16.51], [1.95, 4.45, 16.53], [1.97, 5.53, 31.51], [0.01, 1.34, 30.21], [0.01, 4.18, 30.21], [1.97, 2.76, 29.17], [0.01, 5.53, 27.96], [1.97, 1.38, 26.79], [1.97, 4.15, 26.79], [0.01, 2.76, 25.56], [1.97, 5.53, 24.43], [0.01, 1.38, 23.21], [0.01, 4.15, 23.22], [1.97, 2.76, 22.0], [0.01, 5.54, 20.85], [1.97, 1.37, 19.67], [1.97, 4.16, 19.69], [0.01, 2.77, 18.45]], "relaxed_positions_A": [[1.96, 2.78, 7.13], [3.91, 4.1, 6.89], [3.92, 1.44, 6.89], [3.91, 0.0, 8.92], [1.95, 1.39, 8.95], [1.95, 4.15, 8.95], [1.96, 2.77, 10.97], [3.91, 4.19, 10.96], [3.91, 1.35, 10.96], [3.92, 0.0, 12.88], [1.96, 1.39, 12.93], [1.96, 4.16, 12.93], [1.96, 2.77, 14.96], [3.92, 4.18, 14.88], [3.92, 1.36, 14.88], [3.92, 5.54, 16.99], [1.96, 1.08, 16.4], [1.96, 4.45, 16.41], [1.97, 5.53, 31.42], [0.01, 1.34, 30.12], [0.01, 4.18, 30.12], [1.96, 2.76, 29.08], [0.01, 5.53, 27.87], [1.97, 1.38, 26.7], [1.97, 4.15, 26.7], [0.01, 2.76, 25.47], [1.97, 5.54, 24.34], [0.01, 1.38, 23.12], [0.01, 4.15, 23.12], [1.97, 2.77, 21.93], [0.01, 5.54, 20.77], [1.96, 1.36, 19.62], [1.96, 4.17, 19.63], [0.01, 2.77, 18.37]], "largest_force_eV_per_A": 0.029}, "run_times": ["structure search with the learned potential PET-MAD and D3 (34 atoms): 88 s on 16 vCPUs (AMD EPYC).", "r²SCAN+rVV10 relaxation of a slab in our DFT code, 3 runs (16 to 34 atoms): 18 to 98 s each on 16 vCPUs (AMD EPYC, Intel Xeon).", "r²SCAN+rVV10 single point of a slab in our DFT code, 3 runs (16 to 34 atoms): 14 to 40 s each on 16 vCPUs (AMD EPYC, Intel Xeon)."]}